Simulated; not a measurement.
{"formula": "CaGaF5", "space_group": "C2/c", "property": "relaxed structure and formation energy", "method": {"name": "r²SCAN", "program": "dft", "known_error": "On oxides and halides in our tests, it missed measured formation enthalpies by 0.07 eV per atom and volumes by 1% on average. Its competing phases and elements may have used any of our builds. Put on one zero, their energies agreed within 0.13 meV per atom in nine of ten, but about one magnetic run in fifty ended in another state."}, "notes": ["The hull is built from a list of measured and predicted phases of these elements, in the same method. Most of those were relaxed by a learned potential and then loosely by DFT, which in a few left the potential's cell as it was.", "A label such as F1 counts that element's sites, in the structure's order.", "The formation energy is relative to fcc Ca, α-Ga and F₂ molecules.", "The gap of a halide in r²SCAN is typically 25 to 35% too narrow, by our tests."], "caution": "Some of these results are doubtful; see the notes after them.", "values": {"formation_energy_eV_per_atom": -3.481, "energy_above_hull_meV_per_atom": 0, "cohesive_energy_eV_per_atom": 4.81, "band_gap_eV": 6.97, "gap_is_direct": true, "least_direct_gap_eV": 6.97, "density_g_per_cm3": 3.48, "volume_Å3_per_atom": 13.96, "magnetic_order": "none", "dimensions_of_bonding": 3, "is_polar": false, "nearest_neighbours_Å": {"Ga–F": 1.84, "Ca–F": 2.21}, "neighbours": {"Ca": "7 F at 2.21 to 2.44 Å [distorted CaF₇ pentagonal bipyramid]", "Ga": "6 F (2 at 1.84, 2 at 1.89 and 2 at 1.95 Å) [GaF₆ octahedron, angles 84 to 96°]", "F1": "2 Ga at 1.95 Å (152° apart) and 1 Ca at 2.44 Å", "F2": "1 Ga at 1.89 Å and 2 Ca at 2.30 and 2.40 Å", "F3": "1 Ga at 1.84 Å and 1 Ca at 2.21 Å"}, "shortest_distances_of_other_pairs_Å": {"Ca–Ga": 3.48, "Ga–Ga": 3.78, "Ca–Ca": 3.82}, "lowest_mixture_of_other_formulas": [{"formula": "Ca2GaF7", "space_group": "Pnma", "share_of_atoms": 0.714, "formation_energy_eV_per_atom": -3.71, "structure_is_by_analogy": true}, {"formula": "GaF3", "space_group": "R-3c", "share_of_atoms": 0.286, "formation_energy_eV_per_atom": -2.903, "structure_is_from": "the Materials Project"}], "energy_above_that_mixture_meV_per_atom": -2}, "structure": {"cell": {"a": 8.915, "b": 6.408, "c": 7.56, "beta": 115.21}, "sites": [["Ca", "4e", 0, 0.4552, 0.25], ["Ga", "4a", 0, 0, 0], ["F", "4e", 0, 0.0739, 0.25], ["F", "8f", 0.0126, 0.2924, 0.9714], ["F", "8f", 0.2271, 0.0206, 0.6173]], "relaxed_in": "r²SCAN", "before_relaxation": {"source": "a calculated one from the Open Quantum Materials Database", "space_group": "C2/c", "cell": {"a": 8.53, "b": 6.161, "c": 7.335, "beta": 114.51}, "sites": [["Ca", "4e", 0, 0.4592, 0.25], ["Ga", "4a", 0, 0, 0], ["F", "4e", 0, 0.0836, 0.25], ["F", "8f", 0.0622, 0.2948, 0.988], ["F", "8f", 0.2246, 0.0882, 0.6288]]}}, "notes_on_the_results": {"notes": ["DFT reaches this structure both by itself and after a learned potential has taken the relaxation's first steps. No distortion of lower symmetry was looked for, except any that an order of spins or orbitals brings, so the crystal may be unstable against one.", "The crystal's relaxation moved far from the starting structure.", "Through its 7 F, Ca shares edges with 2 Ca and 2 Ga, and corners with 4 Ga. Through its 6 F, Ga shares edges with 2 Ca, and corners with 4 Ca and 2 Ga (Ga–F–Ga 152°).", "Another structure of this formula, one built by analogy in space group P2_1/c, is level with the crystal, and its volume is about 2% smaller.", "The relaxed crystal is itself among the listed phases, one built by analogy.", "No moments survive from a start with parallel spins.", "The band gap is direct, at Γ."]}, "run_times": {"relaxation_and_ground_state": ["The learned potential PET-MAD, first guess at the structure, which DFT may not use (14 atoms): 12 s on 4 vCPUs (AMD EPYC).", "r²SCAN single point, 2 runs (14 atoms, 63 k-points, spin-polarised): 11 s each on 4 vCPUs (AMD EPYC).", "r²SCAN single point (14 atoms, 245 k-points): 10 s on 16 vCPUs (AMD EPYC).", "r²SCAN relaxation (14 atoms, 63 k-points, 5 steps): 7 s on 16 vCPUs (AMD EPYC).", "r²SCAN relaxation (14 atoms, 45 k-points, 6 steps): 12 s on 4 vCPUs (AMD EPYC).", "r²SCAN single point with band energies (14 atoms, 60 k-points, bands at 108 k-points): 12 s on 16 vCPUs (AMD EPYC).", "r²SCAN single point with band energies (14 atoms, 60 k-points, bands at 5 k-points): 7 s on 4 vCPUs (AMD EPYC).", "Together these used 11 vCPU-minutes."]}}